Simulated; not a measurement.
{"formula": "InHfS2", "space_group": "P3m1", "property": "electric field gradients and quadrupole couplings", "method": {"name": "r²SCAN+rVV10", "program": "dft", "known_error": "In our tests on 74 crystals, 83 quadrupole couplings of various elements lay typically 10% from the measured ones, and within 25% four times in five, though small ones can be far off."}, "notes": ["The gradients are for atoms at rest. Vzz is the tensor's principal value of largest size. A coupling is the size of eQVzz/h, for the isotope's tabulated quadrupole moment Q (Stone, IAEA, INDC(NDS)-0833, 2021). A site's number counts its element's sites in the structure's order.", "Spin–orbit coupling is left out, which can move the gradients at and beside In and Hf. In our tests it moved some heavy elements' by next to nothing, and Bi's in Bi₂Se₃ by over half."], "caution": "Some of these results are doubtful; see the notes after them.", "values": {"sites": {"In": {"Vzz_1e21_V_per_m2": 11.5, "asymmetry": 0.0, "Vzz_axis": "along c (towards a neighbouring S)", "isotope": "115In", "quadrupole_coupling_size_MHz": 215, "highest_NQR_line_MHz": 35.9}, "Hf": {"Vzz_1e21_V_per_m2": -6.11, "asymmetry": 0.0, "isotope": "177Hf", "quadrupole_coupling_size_MHz": 498, "highest_NQR_line_MHz": 107}, "S1": {"Vzz_1e21_V_per_m2": 2.66, "asymmetry": 0.0, "isotope": "33S", "quadrupole_coupling_size_MHz": 4.47, "highest_NQR_line_MHz": 2.24}, "S2": {"Vzz_1e21_V_per_m2": 1.46, "asymmetry": 0.0, "isotope": "33S", "quadrupole_coupling_size_MHz": 2.45, "highest_NQR_line_MHz": 1.23}}}, "structure": {"cell": {"a": 3.533, "c": 8.744}, "sites": [["In", "1a", 0, 0, 0], ["Hf", "1b", "1/3", "2/3", 0.4998], ["S", "1a", 0, 0, 0.6724], ["S", "1c", "2/3", "1/3", 0.3281]], "relaxed_in": "r²SCAN+rVV10", "starting_structure": "a calculated one from the Alexandria database"}, "ground_state": {"method": "r²SCAN+rVV10", "program": "dft", "energy_above_hull_meV_per_atom": 58, "magnetic_order": "none"}, "notes_on_the_results": {"notes": ["By Löwdin's projections, In's p orbital along the axis of Vzz holds 0.31 electrons, and the two across it 0.53 each on average. These counts move charge from anions to cations, so they compare only between sites with like neighbours, and to about 0.03 electron. In our tests such counts followed large changes of a gradient, but not always those of about 10%.", "At Hf, S1 and S2, a coarser mesh of k-points may change the gradient by up to a quarter, or by 0.04 × 10²¹ V/m² where it is small."]}, "run_times": {"this_property": ["r²SCAN+rVV10 single point with electric field gradients, 2 runs (4 atoms): 17 s (4,608 k-points) and 20 s (11,979 k-points) on 16 vCPUs.", "r²SCAN+rVV10 single point (4 atoms, 2,888 k-points): 79 s on 4 vCPUs (Intel Xeon).", "Together these used 15 vCPU-minutes."]}}